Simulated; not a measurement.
{"formula": "NaTlI2", "space_group": "R-3m", "property": "electric field gradients and quadrupole couplings", "method": {"name": "r²SCAN+rVV10", "program": "dft", "known_error": "In our tests on 74 crystals, 83 quadrupole couplings of various elements lay typically 10% from the measured ones, and within 25% four times in five, though small ones can be far off."}, "notes": ["The gradients are for atoms at rest. Vzz is the tensor's principal value of largest size. A coupling is the size of eQVzz/h, for the isotope's tabulated quadrupole moment Q (Stone, IAEA, INDC(NDS)-0833, 2021).", "Spin–orbit coupling is left out, which can move the gradients at and beside Tl and I. In our tests it moved some heavy elements' by next to nothing, and Bi's in Bi₂Se₃ by over half.", "We haven't compared a gradient at Tl with measurement, so the known error doesn't cover it.", "The remaining notes are on the crystal's structure and ground state.", "Without spin–orbit coupling, the gap in r²SCAN+rVV10 of a halide of Tl or Pb is typically about 10% too narrow.", "With spin–orbit coupling a gap in r²SCAN+rVV10 is usually too narrow, so it needn't be nearer the real one than the gap without."], "values": {"sites": {"Na": {"Vzz_1e21_V_per_m2": 0.072, "asymmetry": 0.0, "isotope": "23Na", "quadrupole_coupling_size_MHz": 0.18, "highest_NQR_line_MHz": 0.09}, "Tl": {"Vzz_1e21_V_per_m2": -3.1, "asymmetry": 0.0}, "I": {"Vzz_1e21_V_per_m2": 2.71, "asymmetry": 0.0, "Vzz_axis": "along c", "isotope": "127I", "quadrupole_coupling_size_MHz": 45.1, "highest_NQR_line_MHz": 13.5}}}, "structure": {"cell": {"a": 4.653, "c": 23.869}, "sites": [["Na", "3a", 0, 0, 0], ["Tl", "3b", 0, 0, 0.5], ["I", "6c", 0, 0, 0.259]], "relaxed_in": "r²SCAN+rVV10", "starting_structure": "a calculated one from the Alexandria database"}, "ground_state": {"method": "r²SCAN+rVV10", "program": "dft", "energy_above_hull_meV_per_atom": 18, "magnetic_order": "none"}, "notes_on_the_results": {"notes": ["By Löwdin's projections, I's p orbital along the axis of Vzz holds 1.80 electrons, and the two across it 1.83 each on average. These counts move charge from anions to cations, so they compare only between sites with like neighbours, and to about 0.03 electron. In our tests an imbalance of under 0.2 electron followed the gradient poorly."]}, "run_times": {"this_property": ["r²SCAN+rVV10 single point with electric field gradients (4 atoms, 256 k-points): 8 s on 4 vCPUs (Intel Xeon).", "r²SCAN+rVV10 single point (4 atoms, 256 k-points): 10 s on 4 vCPUs (Intel Xeon).", "Together these used 72 vCPU-seconds."]}}